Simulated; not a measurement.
{"material": "amorphous Ca₂La₂O₅ on Si", "family": "amorphous insulators on silicon, germanium and other cubic channels", "design": {"channel": "Si", "host": "La", "guest": "Ca", "share": 0.5, "nitrogen": 0}, "what": "one periodic stack of amorphous Ca₂La₂O₅ and Si(001), with two interfaces", "formula": "Ca24La24O76Si88", "method": "A stack is periodic, with two abrupt interfaces on Si(001), and has no native oxide, interlayer, hydrogen or fixed charge. The insulator has just enough extra anions to take the electrons of the faces' cut bonds. The insulator was melted and quenched between the faces by the learned potential PET-MAD, with every mass set to 25 u, under restraints that keep the channel whole, its back bonds free of anions, the anions apart and the film unpolarised. Then r²SCAN relaxed it for up to about eight steps at one k-point, with the channel's inner planes held, and lined up the two sides by the potentials at their atoms. The insulator's edges are medians over 6 cells of the glass alone, which PET-MAD quenched and r²SCAN relaxed. They are from PBE0 with 1/ε∞ of exact exchange, in one snapshot of PET-MAD's zero-point and 300 K vibrations. The channel's edges are HSE06's at r²SCAN's lattice, with the valence edge raised as spin–orbit coupling raises r²SCAN's. The code is our DFT code, but for the channel's lattice and spin–orbit shift and the glass's ε∞, which are VASP's.", "check_against_measurements": {"summary": "This method failed its check, against internal photoemission from one group on 12 channels and photoemission from seven groups on silicon. Between channels, a change in the insulator's conduction edge over the channel's valence edge was 0.68 eV off (root mean square), where 0.5 was allowed and predicting no change gives 0.70. A change of insulator was 0.69 eV off for electrons, against 0.64, and 0.87 for holes, against 0.92. Without silica, both were about twice as far off as predicting no change. Against internal photoemission, the conduction edges of insulators other than silica lay 0.5 eV too low on silicon, on average, and 0.5 eV too high on germanium. Barriers for holes were 0.7 eV too high on average, and Al₂O₃'s and HfO₂'s on silicon 0.9 to 2.3 eV too high. Nine of the alloy channels weren't compared, SiGe among them. The channel's gap, which the barrier for electrons subtracts, is unchecked, as are the density, the permittivity and the bonds.", "properties": {}}, "caveats": ["The potential feels no long-range field, and it sets where the ions near the interface end up, and so the interface's dipole. Melting eight pairs again in r²SCAN moved their mean barriers by up to 0.7 eV, and the standard errors leave that out.", "A stack has a gap if r²SCAN gives it over 0.3 eV at its one k-point. The others are averaged in, and the mean is unsound if they are the majority.", "By our own rule, a cell is partly crystallised if its cations' strongest Bragg peak is over half a perfect crystal's. Glassy ones have 0.15 to 0.4 of it, and some lie between.", "The hybrid's gaps of these glasses can miss those of real films by about 2 eV either way. Silica's is 9.9 eV against a measured 8.9 (Afanas'ev and Stesmans, 2000)."], "against_photoemission": "This very pair wasn't compared. In the check's AlLaO₃ on Si, the insulator's conduction edge over the channel's valence edge is within 0.1 eV of one group's measured value, and the barrier for holes is 0.36 eV above what follows from that group's gap of the insulator. In the check's LaLuO₃ on Si, the insulator's conduction edge over the channel's valence edge is 0.12 eV below one group's measured value, and the barrier for holes is 0.21 eV above what follows from that group's gap of the insulator. In the check's LaScO₃ on Si, the insulator's conduction edge over the channel's valence edge is 0.18 eV below one group's measured value, and the barrier for holes is within 0.1 eV of what follows from that group's gap of the insulator. This design may miss by another amount.", "this_stack": {"electron_barrier_ev": 1.804, "hole_barrier_ev": 2.134, "r2scan_gap_at_one_k_point_ev": 1.249}, "mean_of_all_stacks": {"electron_barrier_ev": 1.718, "hole_barrier_ev": 2.22, "percent_with_a_gap": 100.0}, "partly_crystallised": false, "strongest_bragg_peak_of_the_cations": 0.282, "mean_atom_of_the_channel_faces": {"bonds_to_insulator_anions": 2.0, "bonds_to_insulator_cations": 0.0, "bonds_along_the_face": 0.0, "share_with_under_four_bonds": 0.0}, "largest_force_left_ev_angstrom": 0.626, "quench_ps": 13.8, "structure_from_learned_potential": {"lattice_angstrom": [[10.88, 0.0, 0.0], [0.0, 10.88, 0.0], [0.0, 0.0, 34.732]], "sites_fractional": [["Si", 0.9776, 0.9776, 0.3976], ["Si", 0.2663, 0.2538, 0.3932], ["Si", 0.968, 0.4808, 0.3965], ["Si", 0.2703, 0.7681, 0.3882], ["Si", 0.4839, 0.9719, 0.3879], ["Si", 0.7624, 0.271, 0.3947], ["Si", 0.4724, 0.481, 0.3917], ["Si", 0.7675, 0.7629, 0.3892], ["Si", 0.1179, 0.3708, 0.3574], ["Si", 0.3753, 0.1212, 0.3518], ["Si", 0.1216, 0.8791, 0.3547], ["Si", 0.3714, 0.6208, 0.3506], ["Si", 0.6223, 0.3754, 0.3543], ["Si", 0.8755, 0.1265, 0.3566], ["Si", 0.6255, 0.868, 0.3498], ["Si", 0.8776, 0.6209, 0.3528], ["Si", 0.9988, 0.2478, 0.3152], ["Si", 0.2459, 0.9997, 0.3135], ["Si", 0.0016, 0.7497, 0.3141], ["Si", 0.2421, 0.494, 0.3142], ["Si", 0.5008, 0.2495, 0.3136], ["Si", 0.7515, 0.0032, 0.3142], ["Si", 0.4982, 0.7455, 0.312], ["Si", 0.7474, 0.5001, 0.3139], ["Si", 0.125, 0.125, 0.2741], ["Si", 0.375, 0.375, 0.2741], ["Si", 0.125, 0.625, 0.2741], ["Si", 0.375, 0.875, 0.2741], ["Si", 0.625, 0.125, 0.2741], ["Si", 0.875, 0.375, 0.2741], ["Si", 0.625, 0.625, 0.2741], ["Si", 0.875, 0.875, 0.2741], ["Si", 0.0, 0.0, 0.2349], ["Si", 0.25, 0.25, 0.2349], ["Si", 0.0, 0.5, 0.2349], ["Si", 0.25, 0.75, 0.2349], ["Si", 0.5, 0.0, 0.2349], ["Si", 0.75, 0.25, 0.2349], ["Si", 0.5, 0.5, 0.2349], ["Si", 0.75, 0.75, 0.2349], ["Si", 0.125, 0.375, 0.1958], ["Si", 0.375, 0.125, 0.1958], ["Si", 0.125, 0.875, 0.1958], ["Si", 0.375, 0.625, 0.1958], ["Si", 0.625, 0.375, 0.1958], ["Si", 0.875, 0.125, 0.1958], ["Si", 0.625, 0.875, 0.1958], ["Si", 0.875, 0.625, 0.1958], ["Si", 0.0, 0.25, 0.1566], ["Si", 0.25, 0.0, 0.1566], ["Si", 0.0, 0.75, 0.1566], ["Si", 0.25, 0.5, 0.1566], ["Si", 0.5, 0.25, 0.1566], ["Si", 0.75, 0.0, 0.1566], ["Si", 0.5, 0.75, 0.1566], ["Si", 0.75, 0.5, 0.1566], ["Si", 0.125, 0.125, 0.1175], ["Si", 0.375, 0.375, 0.1175], ["Si", 0.125, 0.625, 0.1175], ["Si", 0.375, 0.875, 0.1175], ["Si", 0.625, 0.125, 0.1175], ["Si", 0.875, 0.375, 0.1175], ["Si", 0.625, 0.625, 0.1175], ["Si", 0.875, 0.875, 0.1175], ["Si", 0.9991, 0.0012, 0.0793], ["Si", 0.2612, 0.241, 0.0784], ["Si", 0.0057, 0.496, 0.0776], ["Si", 0.2536, 0.7466, 0.0774], ["Si", 0.5038, 0.9976, 0.0767], ["Si", 0.753, 0.2485, 0.0772], ["Si", 0.5008, 0.5002, 0.0791], ["Si", 0.7554, 0.7467, 0.0788], ["Si", 0.1436, 0.3725, 0.0408], ["Si", 0.3832, 0.1184, 0.0347], ["Si", 0.1244, 0.8761, 0.0417], ["Si", 0.3842, 0.6243, 0.0374], ["Si", 0.6263, 0.3776, 0.0402], ["Si", 0.8842, 0.1275, 0.0372], ["Si", 0.6371, 0.8742, 0.0391], ["Si", 0.8813, 0.6232, 0.0388], ["Si", 0.0465, 0.2268, 0.0025], ["Si", 0.2328, 0.0017, 0.9991], ["Si", 0.9881, 0.7712, 0.0011], ["Si", 0.283, 0.4764, 0.9989], ["Si", 0.4927, 0.2722, 0.9985], ["Si", 0.7771, 0.9823, 0.9988], ["Si", 0.5354, 0.7295, 0.0002], ["Si", 0.7381, 0.5137, 0.001], ["O", 1.0, 0.9543, 0.5824], ["O", 0.0486, 0.7243, 0.9611], ["O", 0.6235, 0.6499, 0.5099], ["O", 0.1178, 0.7942, 0.5151], ["La", 0.1618, 0.2514, 0.9063], ["O", 0.6118, 0.9454, 0.7547], ["La", 0.3229, 0.4548, 0.7359], ["Ca", 0.9625, 0.996, 0.516], ["O", 0.4155, 0.0253, 0.6931], ["O", 0.9683, 0.1223, 0.9028], ["O", 0.5613, 0.2354, 0.9587], ["O", 0.7026, 0.2163, 0.4337], ["O", 0.6068, 0.6331, 0.7423], ["O", 0.9411, 0.7577, 0.746], ["La", 0.2447, 0.7254, 0.8081], ["O", 0.5549, 0.1982, 0.8761], ["Ca", 0.2098, 0.5182, 0.8654], ["La", 0.1193, 0.1443, 0.5875], ["O", 0.9243, 0.1939, 0.6187], ["O", 0.1366, 0.1148, 0.9847], ["O", 0.8583, 0.8811, 0.3992], ["O", 0.1037, 0.4165, 0.7378], ["O", 0.6774, 0.6129, 0.897], ["Ca", 0.6019, 0.9889, 0.8194], ["La", 0.0924, 0.2153, 0.7599], ["O", 0.7739, 0.6824, 0.8141], ["O", 0.2572, 0.199, 0.4363], ["La", 0.582, 0.3954, 0.9039], ["Ca", 0.1089, 0.5503, 0.5333], ["La", 0.7166, 0.7963, 0.9258], ["O", 0.3823, 0.8654, 0.4013], ["O", 0.6683, 0.7912, 0.5877], ["O", 0.3681, 0.37, 0.4012], ["Ca", 0.2227, 0.5207, 0.4398], ["O", 0.4075, 0.8383, 0.4923], ["O", 0.7188, 0.9825, 0.5064], ["La", 0.5643, 0.8672, 0.5379], ["O", 0.7808, 0.3377, 0.8879], ["O", 0.859, 0.3807, 0.4067], ["Ca", 0.4971, 0.1388, 0.7444], ["La", 0.979, 0.5526, 0.7679], ["O", 0.0107, 0.2982, 0.9634], ["O", 0.5405, 0.0166, 0.4284], ["O", 0.2665, 0.4646, 0.4971], ["O", 0.5881, 0.8906, 0.8816], ["O", 0.29, 0.2419, 0.7477], ["O", 0.8622, 0.1605, 0.5439], ["O", 0.396, 0.8622, 0.5867], ["Ca", 0.303, 0.7231, 0.9398], ["O", 0.2487, 0.724, 0.7407], ["O", 0.3803, 0.4106, 0.671], ["O", 0.7964, 0.448, 0.9638], ["O", 0.8204, 0.0245, 0.8217], ["La", 0.8884, 0.2061, 0.8453], ["O", 0.3836, 0.3708, 0.9853], ["Ca", 0.7424, 0.0105, 0.4456], ["La", 0.1014, 0.8749, 0.7226], ["La", 0.2578, 0.0238, 0.8307], ["La", 0.8593, 0.5372, 0.863], ["O", 0.3019, 0.5113, 0.8031], ["O", 0.4644, 0.257, 0.502], ["La", 0.8848, 0.347, 0.5706], ["La", 0.4925, 0.0586, 0.9166], ["O", 0.2879, 0.0806, 0.8947], ["O", 0.6139, 0.1127, 0.5926], ["O", 0.8981, 0.538, 0.5345], ["Ca", 0.4953, 0.6878, 0.6128], ["O", 0.658, 0.5182, 0.6279], ["La", 0.4828, 0.4723, 0.5176], ["O", 0.116, 0.1963, 0.8303], ["O", 0.8937, 0.8054, 0.8912], ["O", 0.72, 0.7189, 0.4309], ["O", 0.882, 0.8744, 0.9855], ["O", 0.1138, 0.3471, 0.5642], ["O", 0.2959, 0.16, 0.6201], ["O", 0.4922, 0.5311, 0.435], ["O", 0.0388, 0.446, 0.8937], ["O", 0.3259, 0.3596, 0.8829], ["O", 0.2571, 0.9212, 0.9609], ["Ca", 0.5581, 0.3562, 0.6083], ["O", 0.6688, 0.3794, 0.552], ["Ca", 0.6494, 0.1816, 0.5303], ["La", 0.2275, 0.9115, 0.4745], ["O", 0.7253, 0.0266, 0.9573], ["Ca", 0.7299, 0.6025, 0.571], ["Ca", 0.8143, 0.5919, 0.4783], ["O", 0.1761, 0.6245, 0.5897], ["Ca", 0.2621, 0.4503, 0.6121], ["O", 0.8648, 0.4064, 0.8031], ["Ca", 0.5685, 0.54, 0.6855], ["Ca", 0.8211, 0.2313, 0.943], ["Ca", 0.2477, 0.2555, 0.5033], ["Ca", 0.6617, 0.4801, 0.783], ["O", 0.2262, 0.721, 0.4298], ["O", 0.6429, 0.6264, 0.9872], ["O", 0.4766, 0.7176, 0.6733], ["La", 0.5326, 0.6873, 0.8492], ["O", 0.1041, 0.0828, 0.7095], ["O", 0.5667, 0.4674, 0.8404], ["La", 0.1839, 0.8197, 0.5771], ["O", 0.0097, 0.5355, 0.4375], ["La", 0.8125, 0.0317, 0.6026], ["La", 0.9384, 0.8449, 0.8255], ["La", 0.4545, 0.8255, 0.7272], ["Ca", 0.491, 0.2164, 0.4418], ["Ca", 0.7371, 0.7801, 0.7563], ["O", 0.2248, 0.5319, 0.9601], ["O", 0.1226, 0.9279, 0.7843], ["Ca", 0.5225, 0.7279, 0.4524], ["O", 0.4944, 0.7856, 0.9592], ["O", 0.9979, 0.0046, 0.4429], ["La", 0.4197, 0.3162, 0.8226], ["O", 0.166, 0.0691, 0.5217], ["O", 0.4268, 0.8277, 0.8078], ["O", 0.5201, 0.3521, 0.7593], ["O", 0.432, 0.4943, 0.58], ["O", 0.4382, 0.1078, 0.8057], ["Ca", 0.0127, 0.5075, 0.9546], ["La", 0.0524, 0.9275, 0.9185], ["Ca", 0.4502, 0.0211, 0.6257], ["O", 0.046, 0.6268, 0.8246], ["O", 0.3409, 0.6743, 0.8779], ["O", 0.1288, 0.874, 0.8619], ["Ca", 0.277, 0.1744, 0.6839]]}, "structure_after_r2scan": {"lattice_angstrom": [[10.88, 0.0, 0.0], [0.0, 10.88, 0.0], [0.0, 0.0, 34.732]], "sites_fractional": [["Si", 0.9745, 0.9793, 0.3959], ["Si", 0.2651, 0.2557, 0.3922], ["Si", 0.9641, 0.4797, 0.3971], ["Si", 0.2687, 0.7665, 0.388], ["Si", 0.4817, 0.9713, 0.3873], ["Si", 0.7623, 0.2664, 0.3949], ["Si", 0.469, 0.4841, 0.3929], ["Si", 0.7616, 0.7656, 0.3898], ["Si", 0.1159, 0.3722, 0.3575], ["Si", 0.3747, 0.1229, 0.3513], ["Si", 0.1203, 0.8783, 0.3546], ["Si", 0.3702, 0.6202, 0.3504], ["Si", 0.6205, 0.3759, 0.3557], ["Si", 0.8738, 0.1261, 0.3555], ["Si", 0.6235, 0.8688, 0.349], ["Si", 0.8724, 0.6198, 0.3541], ["Si", 0.9981, 0.2484, 0.3148], ["Si", 0.2458, 0.9988, 0.3133], ["Si", 0.999, 0.7478, 0.3146], ["Si", 0.2416, 0.493, 0.3141], ["Si", 0.5017, 0.2505, 0.3136], ["Si", 0.7508, 0.0021, 0.3135], ["Si", 0.4971, 0.7448, 0.3116], ["Si", 0.7458, 0.4987, 0.3142], ["Si", 0.125, 0.125, 0.2741], ["Si", 0.375, 0.375, 0.2741], ["Si", 0.125, 0.625, 0.2741], ["Si", 0.375, 0.875, 0.2741], ["Si", 0.625, 0.125, 0.2741], ["Si", 0.875, 0.375, 0.2741], ["Si", 0.625, 0.625, 0.2741], ["Si", 0.875, 0.875, 0.2741], ["Si", 0.0, 0.0, 0.2349], ["Si", 0.25, 0.25, 0.2349], ["Si", 0.0, 0.5, 0.2349], ["Si", 0.25, 0.75, 0.2349], ["Si", 0.5, 0.0, 0.2349], ["Si", 0.75, 0.25, 0.2349], ["Si", 0.5, 0.5, 0.2349], ["Si", 0.75, 0.75, 0.2349], ["Si", 0.125, 0.375, 0.1958], ["Si", 0.375, 0.125, 0.1958], ["Si", 0.125, 0.875, 0.1958], ["Si", 0.375, 0.625, 0.1958], ["Si", 0.625, 0.375, 0.1958], ["Si", 0.875, 0.125, 0.1958], ["Si", 0.625, 0.875, 0.1958], ["Si", 0.875, 0.625, 0.1958], ["Si", 0.0, 0.25, 0.1566], ["Si", 0.25, 0.0, 0.1566], ["Si", 0.0, 0.75, 0.1566], ["Si", 0.25, 0.5, 0.1566], ["Si", 0.5, 0.25, 0.1566], ["Si", 0.75, 0.0, 0.1566], ["Si", 0.5, 0.75, 0.1566], ["Si", 0.75, 0.5, 0.1566], ["Si", 0.125, 0.125, 0.1175], ["Si", 0.375, 0.375, 0.1175], ["Si", 0.125, 0.625, 0.1175], ["Si", 0.375, 0.875, 0.1175], ["Si", 0.625, 0.125, 0.1175], ["Si", 0.875, 0.375, 0.1175], ["Si", 0.625, 0.625, 0.1175], ["Si", 0.875, 0.875, 0.1175], ["Si", 0.9982, 0.0025, 0.0791], ["Si", 0.2582, 0.2426, 0.0786], ["Si", 0.0026, 0.4986, 0.0775], ["Si", 0.2522, 0.7478, 0.0776], ["Si", 0.5023, 0.9985, 0.0767], ["Si", 0.7505, 0.2507, 0.0769], ["Si", 0.5004, 0.4995, 0.0784], ["Si", 0.7537, 0.7483, 0.0782], ["Si", 0.137, 0.3721, 0.0414], ["Si", 0.379, 0.1203, 0.0353], ["Si", 0.1233, 0.8771, 0.0414], ["Si", 0.3799, 0.6244, 0.0375], ["Si", 0.6239, 0.3766, 0.0381], ["Si", 0.8809, 0.129, 0.0374], ["Si", 0.6329, 0.8752, 0.0385], ["Si", 0.8792, 0.6252, 0.0377], ["Si", 0.0383, 0.2315, 0.0013], ["Si", 0.2275, 0.0077, 0.9993], ["Si", 0.9875, 0.7762, 0.9999], ["Si", 0.2744, 0.4753, 0.9999], ["Si", 0.4844, 0.271, 0.9973], ["Si", 0.7751, 0.984, 0.9989], ["Si", 0.5289, 0.7312, 0.9996], ["Si", 0.733, 0.5177, 0.9993], ["O", 0.9765, 0.9676, 0.583], ["O", 0.0526, 0.7333, 0.9603], ["O", 0.6045, 0.666, 0.5092], ["O", 0.0917, 0.7997, 0.5126], ["La", 0.139, 0.2797, 0.9002], ["O", 0.5821, 0.9714, 0.7446], ["La", 0.294, 0.5085, 0.7226], ["Ca", 0.9387, 0.0128, 0.5173], ["O", 0.3922, 0.056, 0.6853], ["O", 0.9567, 0.1381, 0.8974], ["O", 0.5365, 0.2265, 0.9559], ["O", 0.7043, 0.2078, 0.4337], ["O", 0.6654, 0.6324, 0.7329], ["O", 0.9131, 0.8088, 0.7489], ["La", 0.2279, 0.7623, 0.8005], ["O", 0.5148, 0.1674, 0.8733], ["Ca", 0.1806, 0.5436, 0.8559], ["La", 0.0901, 0.1692, 0.5853], ["O", 0.9071, 0.208, 0.6233], ["O", 0.1283, 0.1175, 0.9858], ["O", 0.8587, 0.88, 0.3977], ["O", 0.0772, 0.4735, 0.7317], ["O", 0.6625, 0.627, 0.8935], ["Ca", 0.5634, 0.0116, 0.8206], ["La", 0.0644, 0.2729, 0.7551], ["O", 0.7594, 0.6897, 0.812], ["O", 0.2535, 0.1945, 0.4345], ["La", 0.5406, 0.3651, 0.8932], ["Ca", 0.09, 0.5575, 0.5359], ["La", 0.7053, 0.8083, 0.922], ["O", 0.3798, 0.8652, 0.4001], ["O", 0.6072, 0.7821, 0.591], ["O", 0.3652, 0.3722, 0.4027], ["Ca", 0.2136, 0.5209, 0.4416], ["O", 0.3909, 0.8556, 0.4939], ["O", 0.718, 0.987, 0.5076], ["La", 0.5436, 0.8839, 0.5402], ["O", 0.7527, 0.3319, 0.8827], ["O", 0.8612, 0.3737, 0.4068], ["Ca", 0.4892, 0.161, 0.7365], ["La", 0.9315, 0.5932, 0.7614], ["O", 0.0018, 0.3032, 0.9623], ["O", 0.5385, 0.0113, 0.4283], ["O", 0.2501, 0.4596, 0.4995], ["O", 0.5577, 0.893, 0.8817], ["O", 0.2632, 0.2973, 0.7444], ["O", 0.8522, 0.1795, 0.5484], ["O", 0.3597, 0.8924, 0.5879], ["Ca", 0.2822, 0.7211, 0.9419], ["O", 0.2274, 0.7841, 0.7337], ["O", 0.3325, 0.4159, 0.6663], ["O", 0.7932, 0.4546, 0.9622], ["O", 0.7824, 0.0324, 0.8181], ["La", 0.8646, 0.2124, 0.8392], ["O", 0.3776, 0.3735, 0.9861], ["Ca", 0.7377, 0.9979, 0.4452], ["La", 0.0666, 0.9274, 0.7217], ["La", 0.2302, 0.068, 0.8268], ["La", 0.8295, 0.5414, 0.859], ["O", 0.2953, 0.5558, 0.7955], ["O", 0.4602, 0.2605, 0.4978], ["La", 0.8539, 0.3787, 0.5812], ["La", 0.4501, 0.0397, 0.9189], ["O", 0.2427, 0.091, 0.8949], ["O", 0.5929, 0.1307, 0.5877], ["O", 0.8759, 0.5639, 0.5407], ["Ca", 0.4226, 0.7005, 0.6125], ["O", 0.6911, 0.4709, 0.6257], ["La", 0.4723, 0.4779, 0.5147], ["O", 0.0941, 0.2359, 0.8261], ["O", 0.8847, 0.8295, 0.8903], ["O", 0.7102, 0.7394, 0.4328], ["O", 0.8788, 0.8761, 0.986], ["O", 0.0772, 0.3766, 0.5716], ["O", 0.2761, 0.2082, 0.6131], ["O", 0.4869, 0.54, 0.4358], ["O", 0.0189, 0.4691, 0.8908], ["O", 0.3077, 0.3752, 0.8714], ["O", 0.2603, 0.9341, 0.9602], ["Ca", 0.5458, 0.3496, 0.6029], ["O", 0.6502, 0.3913, 0.5463], ["Ca", 0.6531, 0.195, 0.5251], ["La", 0.2047, 0.9161, 0.4731], ["O", 0.7242, 0.0324, 0.958], ["Ca", 0.6836, 0.605, 0.5726], ["Ca", 0.7981, 0.6207, 0.4846], ["O", 0.1934, 0.6448, 0.5883], ["Ca", 0.2518, 0.4455, 0.6071], ["O", 0.8481, 0.414, 0.798], ["Ca", 0.5886, 0.5402, 0.6833], ["Ca", 0.8098, 0.2372, 0.9387], ["Ca", 0.2493, 0.249, 0.4989], ["Ca", 0.6524, 0.4891, 0.7781], ["O", 0.2288, 0.7201, 0.4302], ["O", 0.6374, 0.6305, 0.9867], ["O", 0.4441, 0.6876, 0.677], ["La", 0.5006, 0.6901, 0.8498], ["O", 0.0821, 0.1328, 0.7065], ["O", 0.5496, 0.4677, 0.8342], ["La", 0.1581, 0.8394, 0.5737], ["O", 0.0056, 0.5364, 0.4378], ["La", 0.7941, 0.0561, 0.6035], ["La", 0.919, 0.8613, 0.8234], ["La", 0.4283, 0.8597, 0.7166], ["Ca", 0.4915, 0.2123, 0.4386], ["Ca", 0.7074, 0.8104, 0.7581], ["O", 0.2119, 0.5268, 0.9612], ["O", 0.0977, 0.9778, 0.7814], ["Ca", 0.5066, 0.7427, 0.4534], ["O", 0.4803, 0.7878, 0.9596], ["O", 0.9934, 0.0082, 0.4412], ["La", 0.3841, 0.352, 0.8056], ["O", 0.1478, 0.0768, 0.5211], ["O", 0.4276, 0.8335, 0.8028], ["O", 0.5101, 0.3833, 0.7461], ["O", 0.4372, 0.5083, 0.5795], ["O", 0.4114, 0.1354, 0.7955], ["Ca", 0.0002, 0.5183, 0.9525], ["La", 0.056, 0.9495, 0.9133], ["Ca", 0.4193, 0.0593, 0.6194], ["O", 0.0298, 0.6506, 0.8164], ["O", 0.3116, 0.6868, 0.8788], ["O", 0.1172, 0.8966, 0.8546], ["Ca", 0.2564, 0.2182, 0.6803]]}, "definitions": "The barrier for holes is the channel's valence edge less the insulator's, and that for electrons is the insulator's conduction edge less the channel's. By our own rule, the glass's valence edge passes over one filled level for every 20 anions, which in oxides usually puts it 0.2 to 0.7 eV under the highest, and with nitrogen can put it further. Its conduction edge passes over up to as many empty levels that are spread over fewer than ten atoms.", "run_times": ["r²SCAN and HSE06 on the channel's crystal in our DFT code (8 atoms): 26 s on 16 vCPUs (Intel Xeon).", "melt, quench and vibrations of the glass with PET-MAD, 6 runs (99 atoms): 1,906 to 2,664 s each on 4 vCPUs (AMD EPYC).", "r²SCAN relaxation of the glass in our DFT code, 6 runs (99 atoms): 201 to 595 s each on 16 vCPUs (AMD EPYC).", "levels of the glass in our DFT code, once with HSE06 and twice with dielectric-dependent PBE0, 6 runs (99 atoms): 333 to 953 s each on 16 vCPUs (AMD EPYC, Intel Xeon).", "melt and quench of the insulator on the channel with PET-MAD, 10 runs (212 atoms): 420 to 1,772 s each on 16 vCPUs (AMD EPYC, Intel Xeon).", "r²SCAN relaxation of the stack in our DFT code, 10 runs (212 atoms): 165 to 870 s each on 16 vCPUs (AMD EPYC, Intel Xeon)."]}